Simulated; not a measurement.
{"material": "amorphous TiO₂", "defect": "Ir in place of Ti", "method": "These results are calculated by density functional theory, in the hybrid HSE06 unless a key names another functional. The film is modelled by 6 periodic cells, with no surface, which were chosen from 8 for a low energy and a wide gap. First the learned potential PET-MAD-S 1.6 quenched them from the melt at about 50 K/ps, with springs to keep hot anions from pairing. r²SCAN then aged each by keeping whichever of over 100 local disturbances lowered it, and r²SCAN+rVV10 relaxed it to zero stress. Plain r²SCAN then relaxed its atoms once more. Each site is a random Ti atom of a cell. The film only relaxes about the defect, and isn't melted or annealed with it, so an impurity that was there during growth may be bonded otherwise. Our plane-wave PAW DFT code relaxed each charge at fixed volume and spin, first in r²SCAN (500 eV) from distorted starts and from the neighbouring charges' structures, and then in HSE06 (450 eV) from the best of those, at Γ. Spin–orbit coupling and zero-point motion are left out. Charged cells have Kumagai and Oba's correction, and vertical levels that of Gake et al., both in our own code, with the film's dielectric constants from perturbation theory in r²SCAN, at Γ in one to three of its cells.", "known_error": "In our tests, mostly on vacancies, H and main-group guests in oxides and nitrides, a site's thermodynamic level in HSE06 moved by 0.05 eV in VASP at the same structures (root mean square), by 0.2 in a cell four times as large, and by 0.2 with 60% more starts, which moved a mean of six sites by 0.1. Most hardly moved, and a few by 1 eV or more. Those starts moved HSE06's vertical levels by 0.4 eV, and formation energies in both HSE06 and r²SCAN by 0.2, apart from two sites in Si₃N₄. Where we compared them, HSE06's gaps of such cells lay from about 1.5 eV under measured ones (SiO₂ and AlN) to about 1 over (Nb₂O₅), so whether a level near an edge is in a real film's gap isn't settled.", "check_against_measurements": "In HSE06, eleven vertical levels in amorphous oxides were 0.9 eV from measured absorption, photoemission and detrapping energies (root mean square), which misses our bar of 0.6, though an absorption also has the attraction that these leave out. The error in a change was 1.2 eV, against 2.1 for predicting none. HSE06's thermodynamic levels in two silicate glasses failed against redox potentials in melts: under 80% of pairs were in order, and changes were worse than predicting none. A melt compensates each charge and these cells don't, and the errors follow the defect's charge, by about 1 eV for each unit.", "definitions": "A level is the Fermi level at which two relaxed charges are equal in energy, whatever barrier lies between them. A vertical level keeps the atoms of its first charge, and has no attraction between electron and hole. Each method's edges are its own highest filled and lowest empty levels of the same cell with nothing added. They can be tail states, and they and the film's own traps can lie on the miscoordinated atoms that a fast quench leaves. U is the level at which a charge gains an electron less that at which it loses one. It is given only at sites where every carrier is on or beside the defect, and the spin on the Ir changes in both steps with no bond between anions made or broken, so its mean needn't be the difference of the mean levels. A carrier counts as spread if under about half of it lies in a sphere of 15 atoms' volume. So small a cell can't hold a shallow, hydrogen-like state. A state with no unpaired electron is spin-restricted. Each method has its own state of each charge, which is the lowest that it found, except that one with a spread carrier has to be 0.7 eV lower to count, and one with a carrier trapped elsewhere 0.5 eV. Charges that weren't tried can be lower, as the film itself can trap further carriers. A bond is any contact within 0.45 Å of the covalent radii's sum that no third atom bridges at over 80°. Formation energies have the Fermi level at the method's own valence edge, and exchange atoms with fcc Ir and ω-Ti. They leave out what the glass itself gained, where undoing the defect shows a gain. If the Ir held all the change, its formal valence would be the charge plus 4. An atom's spin or share is that in its Voronoi cell.", "charges_tried": ["+1", "0", "−1", "−2", "−3"], "site": "5 of 6", "place_angstrom": [6.8, 0.66, 9.95], "bonds_of_the_Ti_that_was_there_in_r2scan": "O at 1.82, O at 1.85, O at 1.89, O at 1.95, O at 2.02 Å", "the_host_cells_atoms_by_number_of_bonds_in_r2scan": {"O": {"2": 16, "3": 49, "4": 7}, "Ti": {"5": 12, "6": 21, "7": 3}}, "structure_before_relaxing_made_from_the_r2scan_host": {"lattice_angstrom": [[10.598, 0.088, -0.123], [0.089, 10.547, -0.091], [-0.128, -0.089, 11.126]], "positions_angstrom": {"O1": [3.13, 9.48, 5.54], "O2": [3.75, 8.34, 9.42], "O3": [0.63, 1.91, 8.08], "O4": [7.34, 2.26, 3.4], "O5": [7.53, 2.37, 9.15], "O6": [6.27, 10.16, 5.37], "O7": [8.81, 9.53, 0.02], "O8": [8.12, 7.13, 4.63], "O9": [8.92, 0.26, 5.01], "O10": [9.63, 1.46, 10.42], "O11": [5.44, 4.07, 9.72], "O12": [1.95, 5.38, 2.14], "O13": [6.67, 7.08, 6.96], "O14": [5.39, 8.2, 3.67], "O15": [3.64, 4.04, 0.66], "O16": [0.79, 0.66, 3.8], "O17": [9.02, 5.43, 6.49], "O18": [6.1, 1.52, 6.97], "O19": [10.34, 7.64, 5.94], "O20": [7.91, 5.31, 10.35], "O21": [2.17, 3.1, 3.22], "O22": [5.11, 6.12, 11.08], "O23": [2.23, 6.89, 5.01], "O24": [5.13, 3.42, 3.04], "O25": [3.52, 4.98, 4.67], "O26": [7.21, 5.79, 2.03], "O27": [8.35, 9.03, 6.47], "O28": [0.64, 10.0, 6.58], "O29": [6.01, 10.56, 2.42], "O30": [3.5, 0.93, 7.66], "O31": [9.66, 4.08, 8.82], "O32": [0.9, 4.98, 6.38], "O33": [2.56, 6.31, 10.87], "O34": [4.18, 6.16, 2.51], "O35": [1.37, 2.35, 0.89], "O36": [4.38, 1.67, 1.07], "O37": [5.25, 1.43, 9.38], "O38": [9.12, 7.21, 8.45], "O39": [0.69, 5.95, 9.11], "O40": [3.6, 5.98, 8.48], "O41": [7.16, 1.04, 0.64], "O42": [3.0, 0.09, 2.86], "O43": [9.89, 7.13, 0.0], "O44": [0.43, 8.78, 4.14], "O45": [6.05, 5.76, 4.3], "O46": [0.76, 10.27, 1.14], "O47": [2.78, 3.23, 9.5], "O48": [1.81, 7.35, 7.38], "O49": [5.58, 9.85, 10.35], "O50": [8.08, 4.43, 4.51], "O51": [7.53, 10.13, 8.44], "O52": [6.28, 7.63, 9.26], "O53": [3.29, 3.84, 7.0], "O54": [4.33, 6.8, 6.23], "O55": [10.52, 4.6, 0.42], "O56": [8.95, 1.49, 7.19], "O57": [2.75, 0.55, 10.2], "O58": [6.61, 8.27, 1.22], "O59": [4.0, 8.55, 0.94], "O60": [9.91, 2.73, 2.27], "O61": [2.97, 8.24, 3.13], "O62": [1.12, 8.0, 1.58], "O63": [0.93, 8.61, 9.83], "O64": [8.27, 8.79, 3.0], "O65": [1.73, 1.91, 5.9], "O66": [6.5, 4.29, 7.0], "O67": [9.08, 0.44, 2.24], "O68": [4.9, 9.3, 7.54], "O69": [9.97, 2.68, 5.0], "O70": [6.81, 3.5, 1.24], "O71": [4.1, 1.34, 4.84], "O72": [-0.13, 4.94, 3.57], "Ti73": [7.53, 0.26, 6.55], "Ti74": [-0.62, 4.42, 5.19], "Ti75": [2.81, 5.58, 6.51], "Ti76": [0.62, 4.04, 2.14], "Ti77": [2.39, 1.54, 4.17], "Ti78": [2.83, 2.16, 11.14], "Ti79": [10.36, 1.41, 0.96], "Ti80": [6.63, 4.93, 0.08], "Ti81": [4.56, 0.14, 6.1], "Ti82": [7.0, 7.32, 3.13], "Ti83": [5.91, 1.85, 1.92], "Ti84": [4.88, 7.5, 7.9], "Ti85": [9.0, 1.65, 3.63], "Ti86": [9.2, 8.66, 4.8], "Ti87": [9.77, 5.48, 10.18], "Ti88": [9.52, 2.36, 8.8], "Ti89": [4.16, 10.36, 9.14], "Ti90": [2.43, 2.4, 7.66], "Ti91": [1.58, 8.54, 5.8], "Ti92": [3.72, 4.79, 10.17], "Ti93": [6.84, 4.29, 3.14], "Ti94": [7.78, 9.87, 1.47], "Ti95": [1.46, 9.57, 2.8], "Ti96": [2.67, 6.98, 1.54], "Ti97": [10.57, 8.75, 0.02], "Ti98": [10.46, 6.39, 7.28], "Ti99": [7.19, 5.58, 5.88], "Ti100": [4.5, 9.42, 2.48], "Ti101": [0.01, 1.09, 6.36], "Ti102": [2.07, 7.3, 9.3], "Ti103": [7.72, 8.19, 8.07], "Ti104": [3.97, 6.92, 4.31], "Ti105": [6.11, 2.94, 8.19], "Ti106": [3.55, 4.41, 2.94], "Ti107": [5.35, 7.99, 10.91], "Ir108": [6.8, 0.66, 9.95]}}, "gap_in_hse06_ev": 4.22, "gap_in_r2scan_ev": 2.98, "levels": [{"charges": "+1/0", "above_valence_edge_in_hse06_ev": 1.95, "below_conduction_edge_in_hse06_ev": 2.27, "above_valence_edge_in_r2scan_ev": 1.23}, {"charges": "0/−1", "above_valence_edge_in_hse06_ev": 2.25, "below_conduction_edge_in_hse06_ev": 1.97, "above_valence_edge_in_r2scan_ev": 1.65}, {"charges": "−1/−2", "above_valence_edge_in_hse06_ev": 3.8, "below_conduction_edge_in_hse06_ev": 0.41, "above_valence_edge_in_r2scan_ev": 3.08}, {"charges": "−2/−3", "above_valence_edge_in_hse06_ev": 3.52, "below_conduction_edge_in_hse06_ev": 0.7, "above_valence_edge_in_r2scan_ev": 2.78}, {"charges": "−1/−3", "above_valence_edge_in_hse06_ev": 3.66, "below_conduction_edge_in_hse06_ev": 0.55, "above_valence_edge_in_r2scan_ev": 2.93}], "vertical_levels": [{"from_charge": "+1", "to_charge": "0", "above_valence_edge_in_hse06_ev": 2.65, "below_conduction_edge_in_hse06_ev": 1.57}, {"from_charge": "0", "to_charge": "+1", "above_valence_edge_in_hse06_ev": 0.91, "below_conduction_edge_in_hse06_ev": 3.3}, {"from_charge": "0", "to_charge": "−1", "above_valence_edge_in_hse06_ev": 2.93, "below_conduction_edge_in_hse06_ev": 1.29}, {"from_charge": "−1", "to_charge": "0", "above_valence_edge_in_hse06_ev": 1.56, "below_conduction_edge_in_hse06_ev": 2.66}, {"from_charge": "−2", "to_charge": "−1", "above_valence_edge_in_hse06_ev": 2.33, "below_conduction_edge_in_hse06_ev": 1.89}, {"from_charge": "−3", "to_charge": "−2", "above_valence_edge_in_hse06_ev": 2.16, "below_conduction_edge_in_hse06_ev": 2.06}], "u_by_charge_in_hse06_ev": {"0": 0.3, "−1": 1.55, "−2": -0.28}, "states_in_hse06": [{"charge": "+1", "unpaired_electrons": 2, "carriers": "on or beside the defect", "lowest_of_the_charges_tried_at_fermi_levels": "below 1.95 eV", "formation_energy_in_r2scan_ev": 7.43, "correction_included_in_hse06_ev": 0.15, "bonds_of_the_added_Ir": "O at 1.84, O at 1.86, O at 1.90, O at 1.94, O at 2.03, O at 2.35 Å", "atoms_with_most_spin": [{"atom": "Ir108", "spin": 1.1}, {"atom": "O41", "spin": 0.29, "from_the_added_atom_angstrom": 1.8, "bonds": "Ir at 1.84, Ti at 1.97, Ti at 2.12 Å"}, {"atom": "O37", "spin": 0.2, "from_the_added_atom_angstrom": 1.9, "bonds": "Ir at 1.86, Ti at 2.06, Ti at 2.18 Å"}, {"atom": "O51", "spin": 0.19, "from_the_added_atom_angstrom": 1.9, "bonds": "Ir at 1.90, Ti at 2.00, Ti at 2.07 Å"}], "other_minima": [{"uncorrected_energy_over_this_in_hse06_ev": 0.01, "unpaired_electrons": 0}], "unpaired_electrons_tried_in_either_method": [0, 2, 4], "starts": {"HSE06": 2, "r²SCAN": 17}, "largest_force_ev_per_angstrom": 0.018, "relaxed_positions_of_atoms_that_moved_over_0.15_angstrom": {"O5": [7.72, 2.23, 9.3], "O7": [8.68, 9.74, -0.1], "O10": [9.87, 1.48, 10.46], "O18": [6.35, 1.72, 6.99], "O37": [5.4, 1.34, 9.35], "O41": [7.06, 1.16, 0.64], "O43": [9.78, 7.24, -0.07], "O51": [7.4, 10.13, 8.31], "O56": [9.05, 1.42, 7.27], "O66": [6.63, 4.37, 7.11], "Ti81": [4.4, 0.02, 6.07], "Ti105": [6.35, 2.97, 8.25], "Ir108": [6.92, 0.5, 10.01]}}, {"charge": "0", "unpaired_electrons": 1, "carriers": "on or beside the defect", "lowest_of_the_charges_tried_at_fermi_levels": "above 1.95 eV and below 2.25 eV", "formation_energy_in_r2scan_ev": 8.66, "bonds_of_the_added_Ir": "O at 1.93, O at 1.94, O at 1.94, O at 1.98, O at 2.05, O at 2.20 Å", "atoms_with_most_spin": [{"atom": "Ir108", "spin": 0.65}, {"atom": "O51", "spin": 0.12, "from_the_added_atom_angstrom": 1.9, "bonds": "Ir at 1.94, Ti at 1.96, Ti at 2.08 Å"}], "unpaired_electrons_tried_in_either_method": [1, 3, 5], "starts": {"HSE06": 1, "r²SCAN": 15}, "largest_force_ev_per_angstrom": 0.032, "relaxed_positions_of_atoms_that_moved_over_0.15_angstrom": {"O1": [3.17, 9.68, 5.52], "O2": [3.96, 8.42, 9.62], "O5": [7.54, 3.18, 9.13], "O7": [8.93, 9.81, 0.05], "O8": [8.36, 7.0, 4.57], "O10": [9.18, 1.45, 10.26], "O11": [5.15, 3.87, 9.49], "O13": [6.59, 7.08, 6.82], "O17": [8.91, 5.31, 6.47], "O19": [10.52, 7.62, 6.2], "O20": [7.94, 5.45, 10.45], "O21": [2.18, 3.01, 3.07], "O22": [5.25, 5.87, 10.96], "O23": [2.29, 7.01, 5.13], "O25": [3.4, 4.91, 4.52], "O26": [7.47, 5.8, 2.22], "O30": [3.77, 1.14, 7.75], "O31": [9.89, 4.29, 8.79], "O32": [0.81, 4.98, 6.22], "O35": [1.13, 2.27, 0.64], "O37": [5.81, 1.2, 9.41], "O38": [8.99, 7.03, 8.48], "O39": [0.83, 6.24, 8.92], "O40": [3.66, 6.07, 8.69], "O41": [7.26, 1.07, 0.83], "O43": [9.96, 7.3, -0.08], "O47": [2.63, 3.28, 9.56], "O48": [2.52, 8.04, 7.57], "O49": [5.85, 9.72, 10.42], "O51": [7.7, 9.98, 8.35], "O52": [6.22, 7.52, 9.14], "O54": [4.31, 6.54, 6.23], "O56": [8.9, 1.63, 7.26], "O57": [2.97, 0.63, 10.13], "O58": [6.79, 8.2, 1.2], "O59": [4.17, 8.43, 1.03], "O63": [1.04, 8.8, 9.9], "O64": [8.18, 8.88, 3.18], "O66": [6.3, 4.25, 6.88], "O70": [6.71, 3.58, 1.09], "O72": [-0.25, 4.85, 3.45], "Ti75": [2.75, 5.33, 6.1], "Ti79": [10.09, 1.31, 0.89], "Ti80": [6.66, 4.54, -0.43], "Ti81": [4.68, 0.29, 6.12], "Ti84": [4.72, 7.53, 7.81], "Ti86": [9.31, 8.55, 4.85], "Ti87": [9.7, 5.65, 10.16], "Ti88": [9.45, 2.57, 8.75], "Ti89": [4.49, 10.41, 9.18], "Ti91": [1.77, 8.67, 5.97], "Ti94": [7.64, 9.85, 1.66], "Ti97": [10.66, 8.89, 0.04], "Ti98": [10.34, 6.23, 7.28], "Ti99": [7.07, 5.47, 5.9], "Ti102": [2.16, 7.5, 9.3], "Ti103": [7.66, 8.05, 7.98], "Ti106": [3.51, 4.32, 2.58], "Ti107": [5.43, 7.81, 10.87], "Ir108": [7.35, 0.24, 10.18]}}, {"charge": "−1", "unpaired_electrons": 0, "carriers": "on or beside the defect", "lowest_of_the_charges_tried_at_fermi_levels": "above 2.25 eV and below 3.66 eV", "formation_energy_in_r2scan_ev": 10.31, "correction_included_in_hse06_ev": -0.11, "bonds_of_the_added_Ir": "O at 1.96, O at 1.98, O at 2.02, O at 2.03, O at 2.07, O at 2.21 Å", "other_minima": [{"uncorrected_energy_over_this_in_hse06_ev": 0.9, "unpaired_electrons": 2}], "unpaired_electrons_tried_in_either_method": [0, 2, 4], "starts": {"HSE06": 2, "r²SCAN": 20}, "largest_force_ev_per_angstrom": 0.028, "relaxed_positions_of_atoms_that_moved_over_0.15_angstrom": {"O1": [3.16, 9.68, 5.52], "O2": [3.95, 8.41, 9.62], "O5": [7.53, 3.17, 9.14], "O7": [9.02, 9.87, 0.1], "O8": [8.39, 6.96, 4.52], "O9": [8.93, 0.4, 5.12], "O10": [9.22, 1.48, 10.28], "O11": [5.15, 3.86, 9.49], "O13": [6.59, 7.08, 6.8], "O15": [3.49, 4.01, 0.7], "O17": [8.9, 5.31, 6.47], "O18": [6.23, 1.5, 6.87], "O19": [10.53, 7.61, 6.2], "O20": [7.93, 5.46, 10.43], "O21": [2.19, 3.0, 3.09], "O22": [5.24, 5.86, 10.95], "O23": [2.29, 7.01, 5.12], "O25": [3.39, 4.9, 4.52], "O26": [7.46, 5.79, 2.2], "O27": [8.37, 8.91, 6.32], "O30": [3.77, 1.15, 7.74], "O31": [9.88, 4.3, 8.8], "O32": [0.8, 4.99, 6.22], "O35": [1.13, 2.29, 0.67], "O37": [5.79, 1.19, 9.38], "O38": [8.99, 7.05, 8.47], "O39": [0.81, 6.24, 8.92], "O40": [3.65, 6.06, 8.68], "O41": [7.31, 1.09, 0.87], "O43": [9.94, 7.32, -0.09], "O46": [0.75, 10.39, 1.23], "O47": [2.62, 3.28, 9.57], "O48": [2.5, 8.02, 7.56], "O49": [5.85, 9.71, 10.42], "O50": [7.97, 4.32, 4.53], "O51": [7.68, 9.95, 8.28], "O52": [6.21, 7.51, 9.12], "O54": [4.3, 6.53, 6.23], "O55": [10.45, 4.73, 0.39], "O56": [8.9, 1.62, 7.28], "O57": [2.97, 0.63, 10.13], "O58": [6.8, 8.21, 1.19], "O59": [4.17, 8.41, 1.03], "O60": [9.84, 2.63, 2.17], "O63": [1.06, 8.8, 9.91], "O64": [8.17, 8.87, 3.18], "O66": [6.29, 4.23, 6.89], "O67": [9.1, 0.35, 2.43], "O70": [6.71, 3.58, 1.08], "O72": [-0.25, 4.81, 3.44], "Ti74": [-0.73, 4.43, 5.08], "Ti75": [2.74, 5.33, 6.1], "Ti76": [0.54, 3.98, 1.98], "Ti79": [10.05, 1.27, 0.91], "Ti80": [6.65, 4.55, -0.43], "Ti81": [4.68, 0.28, 6.13], "Ti84": [4.71, 7.53, 7.81], "Ti86": [9.3, 8.53, 4.81], "Ti87": [9.69, 5.67, 10.15], "Ti88": [9.45, 2.57, 8.77], "Ti89": [4.5, 10.43, 9.18], "Ti91": [1.76, 8.67, 5.97], "Ti94": [7.66, 9.88, 1.63], "Ti97": [10.69, 8.89, 0.05], "Ti98": [10.33, 6.24, 7.28], "Ti99": [7.06, 5.46, 5.91], "Ti102": [2.16, 7.49, 9.3], "Ti103": [7.65, 8.07, 7.96], "Ti106": [3.51, 4.3, 2.58], "Ti107": [5.44, 7.87, 10.85], "Ir108": [7.38, 0.24, 10.2]}}, {"charge": "−2", "unpaired_electrons": 1, "carriers": "on or beside the defect", "formation_energy_in_r2scan_ev": 13.39, "correction_included_in_hse06_ev": -0.14, "bonds_of_the_added_Ir": "O at 1.98, O at 2.00, O at 2.02, O at 2.10, O at 2.21 Å", "atoms_with_most_spin": [{"atom": "Ir108", "spin": 0.74}], "unpaired_electrons_tried_in_either_method": [1, 3], "starts": {"HSE06": 1, "r²SCAN": 16}, "largest_force_ev_per_angstrom": 0.031, "relaxed_positions_of_atoms_that_moved_over_0.15_angstrom": {"O5": [7.52, 3.0, 9.24], "O7": [8.94, 9.76, -0.02], "O8": [8.23, 7.04, 4.57], "O10": [9.63, 1.64, 10.47], "O11": [5.17, 3.84, 9.42], "O22": [5.22, 5.82, 10.87], "O26": [7.48, 5.79, 2.22], "O27": [8.3, 8.93, 6.3], "O30": [3.65, 1.11, 7.71], "O31": [9.8, 4.16, 8.9], "O37": [5.63, 1.13, 9.36], "O41": [7.22, 1.11, 0.8], "O47": [2.63, 3.23, 9.52], "O49": [5.41, 9.66, 10.58], "O51": [7.56, 9.95, 8.23], "O53": [3.13, 3.86, 6.98], "O56": [8.86, 1.51, 7.31], "O58": [6.75, 8.19, 1.19], "O59": [4.1, 8.3, 0.99], "O66": [6.43, 4.19, 6.9], "O70": [6.7, 3.6, 1.11], "Ti80": [6.67, 4.5, -0.45], "Ti88": [9.44, 2.48, 8.86], "Ti89": [4.35, 10.41, 9.18], "Ti103": [7.68, 8.1, 7.94], "Ti107": [5.46, 7.86, 10.92], "Ir108": [7.21, 0.14, 10.16]}}, {"charge": "−3", "unpaired_electrons": 0, "carriers": "on or beside the defect", "lowest_of_the_charges_tried_at_fermi_levels": "above 3.66 eV", "formation_energy_in_r2scan_ev": 16.17, "correction_included_in_hse06_ev": 0.03, "bonds_of_the_added_Ir": "O at 1.96, O at 2.00, O at 2.03, O at 2.06 Å", "other_minima": [{"uncorrected_energy_over_this_in_hse06_ev": 0.35, "unpaired_electrons": 2, "carriers": "some trapped elsewhere in the film"}], "unpaired_electrons_tried_in_either_method": [0, 2, 4], "starts": {"HSE06": 2, "r²SCAN": 20}, "largest_force_ev_per_angstrom": 0.017, "relaxed_positions_of_atoms_that_moved_over_0.15_angstrom": {"O1": [3.15, 9.19, 5.37], "O4": [7.37, 2.28, 3.19], "O5": [7.59, 2.53, 9.34], "O6": [6.12, 10.35, 5.62], "O7": [8.97, 9.38, 0.12], "O10": [9.85, 1.42, 10.47], "O13": [6.59, 7.22, 6.87], "O18": [6.9, 2.07, 6.73], "O27": [8.35, 9.0, 6.29], "O28": [0.76, 10.01, 6.48], "O29": [6.0, 10.6, 2.25], "O30": [3.25, 0.73, 7.48], "O37": [5.15, 1.64, 8.62], "O38": [9.15, 7.41, 8.34], "O41": [7.53, 0.98, 0.67], "O43": [10.07, 7.06, -0.08], "O49": [5.49, 9.94, 10.51], "O51": [7.36, 10.11, 8.17], "O56": [9.16, 1.21, 7.41], "O57": [2.91, 0.73, 10.09], "O66": [6.34, 4.58, 7.0], "O71": [3.99, 1.28, 4.95], "Ti81": [4.26, -0.12, 6.08], "Ti83": [6.07, 1.84, 1.51], "Ti89": [4.37, 10.61, 9.06], "Ti91": [1.44, 8.41, 5.78], "Ti103": [7.66, 8.3, 7.96], "Ti105": [6.31, 3.04, 8.06], "Ir108": [6.37, 1.08, 10.14]}}]}